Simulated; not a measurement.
{"formula": "Sr3VSi2O8", "space_group": "P-3m1", "property": "orbital make-up of the electronic states", "method": {"name": "r²SCAN+U (U = 1 eV on V), with Löwdin's projections of the states", "program": "our DFT code", "known_error": "In our tests on eleven compounds of Cr to Ni, VASP's U, which acts on other orbitals than our DFT code's, gave the d states 1 to 9 points more of the valence edge, in one made the lowest empty state another band's, and moved the d states' centre up by up to 0.4 eV and the anion's p down by up to 0.6 in the five where those were compared, while another choice of orbitals often changes a share by 10 to 60% of itself."}, "notes": ["Our DFT code projects the states on free atoms' orbitals, made orthogonal by Löwdin's method, and our own script averages over energy, so counts and shares are approximate.", "A shell's centre is the mean energy of the middle 80% of its filled states, over all its element's atoms, and its marks are the means around their 10% and 90% points. Its count includes its share of the bonds, so a formally empty shell has one too.", "What a shell has below the lowest energy that is counted, as in the 2s bands of N, O and F, is left out, so its count can be short.", "Energies are from the valence-band top, and states are counted down to −12 eV. A shell may have gaps between its marks, so its centre is a mean and needn't be a level. Weight in a distant band can pull a mark far out, and the centre too.", "The U lowers the filled states of the shell that it acts on and raises the empty ones, so these figures depend on its size.", "The shares of the highest filled and the lowest empty state are means over any states that are degenerate with them. Those within 0.3 eV can differ, since a flatter band nearby can outweigh that state.", "The empty d shell of Sr is projected on for the shares, and not for the counts.", "The d shell of Sr is wide enough to take in part of the neighbours' states, so its weight in the filled states can be too high.", "The remaining notes are on the crystal's structure and ground state.", "In our tests on oxides, the gap in r²SCAN with a U missed measured ones by 0.5 eV on average, and was about as often too wide as too narrow.", "r²SCAN+U can choose the wrong magnetic order, or give one to a crystal that really has none."], "caution": "Some of these results are doubtful; see the notes after them.", "values": {"filled_shells": {"V 3d": {"electrons_per_atom": 3.5, "centre_eV": -1.2, "lower_mark_eV": -6.2, "upper_mark_eV": -0.1}, "Si 3p": {"electrons_per_atom": 0.9, "centre_eV": -6.42, "lower_mark_eV": -7.2, "upper_mark_eV": -4.4}, "O 2p": {"electrons_per_atom": 5.2, "centre_eV": -4.96, "lower_mark_eV": -7.4, "upper_mark_eV": -3.2}}, "shares_within_0.3_eV_of_the_valence_band_top_percent": {"V 3d": 85, "O 2p": 12, "Sr 4d": 1, "Si 3p": 1, "the rest": 1}, "shares_within_0.3_eV_of_the_conduction_band_bottom_percent": {"Sr 4d": 11, "V 3d": 6, "O 2p": 3, "Si 3p": 1, "the rest": 78}, "shares_of_the_highest_filled_state_percent": {"V 3d": 82, "O 2p": 15, "Sr 4d": 1, "the rest": 1}, "shares_of_the_lowest_empty_state_percent": {"Sr 4d": 10, "V 3d": 5, "Si 3p": 1, "O 2p": 1, "the rest": 83}}, "structure": {"cell": {"a": 5.474, "c": 6.98}, "sites": [["Sr", "1a", 0, 0, 0], ["Sr", "2d", "1/3", "2/3", 0.3424], ["V", "1b", 0, 0, 0.5], ["Si", "2d", "1/3", "2/3", 0.7832], ["O", "2d", "1/3", "2/3", 0.0112], ["O", "6i", 0.1741, 0.8259, 0.6914]], "relaxed_in": "r²SCAN+U (U = 1 eV on V)", "starting_structure": "a calculated one from the Alexandria database"}, "ground_state": {"method": "r²SCAN+U", "program": "our DFT code", "energy_above_hull_meV_per_atom": 4, "magnetic_order": "antiferromagnetic"}, "notes_on_the_results": {"notes": ["The rest of the states lies in shells that aren't named, such as most elements' outer s, or in no orbital, as between the atoms. At the conduction-band bottom it is so large that the named shells are a poor description. Most metals' empty p shells aren't projected on, so their neighbours' counts and shares take in part of that weight."]}, "run_times": {"this_property": ["Our DFT code, r²SCAN+U single point with density of states, 2 runs (28 atoms, 60 k-points, 480-point k-mesh for the density of states, spin-polarised): 74 to 85 s each on 16 vCPUs (AMD EPYC).", "Of these, the runs added for the analysis of the shells (methods run: r²SCAN+U) used 23 vCPU-minutes.", "Of these, the runs added for the analysis of the band edges (methods run: r²SCAN+U) used 20 vCPU-minutes.", "A calculation may also rest on runs that weren't added for it."]}}